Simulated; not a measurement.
{"formula": "K2TaF7", "space_group": "P2_1/c", "property": "band gap", "method": {"name": "HSE06, without phonons or spin–orbit coupling, but for the values that name the coupling", "program": "dft", "known_error": "We have no test on such crystals, and in our tests on other compounds of early transition metals HSE06 was usually wider than the measured gap, mostly an edge of absorption, by 0.4 to 1.0 eV."}, "notes": ["The change that spin–orbit coupling makes to the gap is from HSE06 made self-consistent with it.", "Coordinates of k are in the reciprocal axes of the conventional cell."], "values": {"band_gap_eV": 7.96, "gap_type": "direct", "valence_top_at": "zone-boundary point k = (0.5, 0, 0)", "conduction_bottom_at": "zone-boundary point k = (0.5, 0, 0)", "least_direct_gap_eV": 7.96, "band_gap_with_spin_orbit_eV": 7.89, "least_direct_gap_with_spin_orbit_eV": 7.89}, "structure": {"cell": {"a": 5.784, "b": 12.664, "c": 8.505, "beta": 89.95}, "sites": [["K", "4e", 0.2361, 0.2173, 0.0553], ["K", "4e", 0.2367, 0.56, 0.1798], ["Ta", "4e", 0.2742, 0.6289, 0.7199], ["F", "4e", 0.0435, 0.6075, 0.8884], ["F", "4e", 0.0443, 0.744, 0.6981], ["F", "4e", 0.1938, 0.6256, 0.4986], ["F", "4e", 0.2076, 0.0216, 0.2081], ["F", "4e", 0.4343, 0.0768, 0.8697], ["F", "4e", 0.4635, 0.7423, 0.2069], ["F", "4e", 0.4656, 0.6101, 0.9088]], "relaxed_in": "r²SCAN", "starting_structure": "a measured one from the Crystallography Open Database"}, "ground_state": {"method": "r²SCAN", "program": "dft", "energy_above_hull_meV_per_atom": 0, "band_gap_eV": 6.39, "band_gap_with_spin_orbit_eV": 6.3, "magnetic_order": "none"}, "run_times": {"this_property": ["HSE06 single point with band energies (40 atoms, 12 k-points, bands at 6 k-points): 31 s on 32 vCPUs (AMD EPYC).", "HSE06 single point with band energies (40 atoms, 6 k-points, bands at 1 k-point): 19 s on 16 vCPUs (AMD EPYC).", "HSE06+SOC single point with band energies (40 atoms, 6 k-points, bands at 1 k-point): 74 s on 32 vCPUs (AMD EPYC).", "Together these used 61 vCPU-minutes."]}}